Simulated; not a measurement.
{"formula": "Ti2NiIr2AuAl2", "space_group": "P-4m2", "property": "plasma frequency and Fermi velocity", "method": {"name": "r²SCAN", "program": "The DFT code and BoltzTraP2 26.3.1", "known_error": "In our tests on 28 metals, its plasma frequencies missed the measured ones by 13% in the median and were mostly too high, most of all in the magnets Fe and FeSn, at 1.7 and 2.6 times the measured."}, "notes": ["BoltzTraP2 interpolated the bands from 405 irreducible k-points. The sums over the Fermi surface are at 300 K, without spin–orbit coupling. The plasma frequency is Drude's, unscreened. All electrons are taken to have one mean free path λ, which isn't calculated. Correlations that make electrons heavier are left out.", "These are the figures of the magnetic order that is given, and can change much with that order.", "The remaining notes are on the crystal's structure and ground state.", "r²SCAN can give a metal moments that are too large, or that the real one lacks, and can choose the wrong order."], "caution": "The crystal's structure or ground state is in some doubt; see the notes after the results.", "structure": {"cell": {"a": 4.032, "c": 7.068}, "sites": [["Ti", "2g", 0, 0.5, 0.2335], ["Ni", "1a", 0, 0, 0], ["Ir", "1b", 0.5, 0.5, 0], ["Ir", "1d", 0, 0, 0.5], ["Au", "1c", 0.5, 0.5, 0.5], ["Al", "2g", 0, 0.5, 0.7665]], "relaxed_in": "r²SCAN", "starting_structure": "a calculated one from the Open Quantum Materials Database"}, "values": {"plasma_frequency_eV": 1.61, "rms_fermi_velocity_1e5_m_per_s": 2.19, "resistivity_times_mean_free_path_1e-16_ohm_m2": 50.1, "lowest_plasma_frequency_eV": 1.43, "highest_plasma_frequency_eV": 1.69, "resistivity_times_mean_free_path_along_best_axis_1e-16_ohm_m2": 44.8, "resistivity_times_mean_free_path_along_worst_axis_1e-16_ohm_m2": 65.7, "spin_polarisation_of_current_percent": -6}, "ground_state": {"method": "r²SCAN", "program": "dft", "energy_above_hull_meV_per_atom": 89, "magnetic_order": "ferromagnetic", "kind_of_order_is_decided_in_this_method": false}, "notes_on_the_results": {"notes": ["The plasma frequency is 1.69 eV in the ab plane and 1.43 along c, with a root mean square of 1.61.", "The resistivity times λ is 44.8 × 10⁻¹⁶ Ω m² in the ab plane and 65.7 along c, with a harmonic mean of 50.1.", "The mean plasma frequency is 1.10 eV for the majority spin and 1.17 eV for the minority spin, which add in squares. In these sums the two spins have 0.21 and 0.09 states per eV and atom, with root-mean-square velocities of 1.80 and 2.93 × 10⁵ m/s. With one relaxation time, the current's spin polarisation is 6%, in favour of the minority spin.", "The remaining notes are on the crystal's structure and ground state.", "The magnetic order is undecided, since the lowest states are too close to rank with confidence."]}, "run_times": {"this_property": ["r²SCAN single point with band energies, 5 runs (8 atoms, 784 k-points, spin-polarised): from 17 s (bands at 175 k-points) to 32 s (bands at 320 k-points) on 16 vCPUs (AMD EPYC), summing to 2.1 min.", "BoltzTraP2, band interpolation and Boltzmann transport, 3 runs (8 atoms, 12 bands): from 6 s (75 irreducible k-points) to 8 s (405 irreducible k-points) on 4 vCPUs (AMD EPYC), summing to 20 s.", "Together these used 35 vCPU-minutes."]}}